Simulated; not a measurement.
{"formula": "PtSn", "space_group": "P6_3/mmc", "property": "relaxed structure and ground state", "method": {"name": "vdW-DF3-opt2", "program": "VASP 6.6.1", "in_general": "The crystal is relaxed with density functional theory in VASP, a plane-wave PAW code, using vdW-DF3-opt2, a nonlocal van der Waals functional, with spin. DFT starts from a learned potential's guess (PET-MAD or PET-OMat) where that lies near the starting structure, and from the starting structure too where the guess goes far. A few collinear magnetic orders are tried wherever a moment survives, and the relaxation keeps the starting symmetry unless such an order lowers it. All this is at 0 K, for perfectly ordered crystals, without zero-point energy, spin–orbit coupling or a Hubbard U. VASP gives the energies, forces and stresses, and our own optimiser moves the atoms and the cell, with the stress corrected for the finite cutoff."}, "values": {"volume_Å3_per_atom": 20.47, "density_g_per_cm3": 12.73, "formation_energy_eV_per_atom": -0.56, "band_gap_eV": 0.0, "magnetic_order": "none"}, "structure": {"cell": {"a": 4.152, "c": 5.485}, "sites": [["Pt", "2a", 0, 0, 0], ["Sn", "2c", "1/3", "2/3", 0.25]], "relaxed_in": "vdW-DF3-opt2", "starting_structure": "a measured one from the Crystallography Open Database", "before_relaxation": {"space_group": "P6_3/mmc", "cell": {"a": 4.108, "c": 5.45}, "sites": [["Pt", "2a", 0, 0, 0], ["Sn", "2c", "1/3", "2/3", 0.25]]}}, "measured": ["Measured at an unlisted temperature: a = 4.108 Å and c = 5.450 Å (Durussel et al., Journal of Alloys and Compounds 215, 175, 1994; COD 1539840). The relaxed volume is 2.8% larger."], "notes_on_the_results": {"notes": ["Relaxed PtSn: space group P6_3/mmc, 4 atoms in the primitive cell, 20.47 Å³ per atom, 12.73 g/cm³", "Neighbours: Pt has 2 Pt at 2.74 Å and 6 Sn at 2.76 Å. Sn has 6 Pt at 2.76 Å. The shortest Sn–Sn distance is 3.64 Å.", "Formation energy: −0.560 eV per atom, from fcc Pt (space group Fm-3m) and white Sn (space group I4_1/amd; vdW-DF3-opt2 puts this form 13 meV per atom lower than grey Sn).", "Magnetism: no moments. No lower state came from starting with parallel spins.", "Band gap (vdW-DF3-opt2): none, so it is a metal. The density of states at the Fermi level, averaged over about 0.1 eV, is 0.38 per eV per atom."]}, "run_times": {"this_calculation": ["VASP, vdW-DF3-opt2 single point, 3 runs (4 atoms, light settings): from 24 s (100 k-points, spin-polarised) to 38 s (384 k-points, spin-polarised) on 16 vCPUs, summing to 86 s.", "The learned potential PET-OMat, finite-difference Hessian to precondition DFT's relaxation, 2 runs (4 atoms): 7 to 11 s each on 4 vCPUs (AMD EPYC).", "VASP, vdW-DF3-opt2 relaxation, 2 runs (4 atoms): 82 s (294 k-points, 3 steps) and 3.8 min (1,690 k-points, 4 steps) on 16 vCPUs.", "VASP, vdW-DF3-opt2 single point with band energies (4 atoms, 700 k-points, bands at 146 k-points): 62 s on 16 vCPUs (AMD EPYC).", "Together these used 2.1 vCPU-hours."]}}